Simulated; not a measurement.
{"formula": "BiCrGeO5", "space_group": "P-1", "property": "magnetic ground state among collinear orders", "method": {"name": "r²SCAN+U (U = 1 eV on Cr)", "program": "dft", "known_error": "On oxides and halides with a U in our tests, it told rightly whether a magnet has a net moment or is an antiferromagnet in 158 of 184, missed measured ordered moments by 0.3 μB on average, and gave an order to 10 of 11 that really have none. Its competing phases and elements may have used one too. Put on one zero, their energies agreed within 0.13 meV per atom in nine of ten, but about one magnetic run in fifty ended in another state."}, "notes": ["The moments are spins alone, and a site's is that within a sphere whose radius is about 0.4 of its atom's shortest bond.", "A label such as Cr1 counts that element's sites, in the structure's order.", "The values with spin–orbit coupling rest on a further run, with no atom moved and the spins started along c. All the others leave it out.", "In our tests on oxides, the gap in r²SCAN with a U missed measured ones by 0.5 eV on average, and was about as often too wide as too narrow.", "With spin–orbit coupling a gap in r²SCAN+U is usually too narrow, so it needn't be nearer the real one than the gap without."], "caution": "Some of these results are doubtful; see the notes after them.", "values": {"magnetic_order": "antiferromagnetic", "kind_of_order_is_decided_in_this_method": true, "net_moment_μB_per_formula_unit": 0.0, "site_moments_μB": {"Cr1": [2.38, -2.38], "Cr2": [2.36, -2.36]}, "with_spin_orbit": {"sizes_of_spin_moments_μB": {"Cr": 2.37}}, "without_it_on_the_same_k_points": {"sizes_of_spin_moments_μB": {"Cr": 2.37}}, "list_of_orders_from_another_structure_or_filling": [{"order": "spins opposed in all of the Cr–Cr pairs at 3.55 Å and all at 5.62 Å", "energy_meV_per_magnetic_atom": -6.9}, {"order": "the ground state's order (spins opposed in all of the Cr–Cr pairs at 3.55 Å and half at 5.62 Å)", "energy_meV_per_magnetic_atom": -6.9}, {"order": "spins opposed in all of the Cr–Cr pairs at 3.55 Å and none at 5.62 Å", "energy_meV_per_magnetic_atom": -5.8}, {"order": "spins opposed in half of the Cr–Cr pairs at 3.55 Å and none at 5.62 Å", "energy_meV_per_magnetic_atom": -2.9}, {"order": "parallel spins", "energy_meV_per_magnetic_atom": 0}]}, "structure": {"cell": {"a": 5.44, "b": 5.747, "c": 7.147, "alpha": 108.28, "beta": 99.91, "gamma": 106.9}, "sites": [["Bi", "2i", 0.3249, 0.6924, 0.2238], ["Cr", "1a", 0, 0, 0], ["Cr", "1b", 0, 0, 0.5], ["Ge", "2i", 0.3132, 0.6661, 0.7212], ["O", "2i", 0.0445, 0.8888, 0.2288], ["O", "2i", 0.0555, 0.6666, 0.8439], ["O", "2i", 0.2803, 0.3498, 0.5671], ["O", "2i", 0.2982, 0.8575, 0.5674], ["O", "2i", 0.3928, 0.2127, 0.0775]], "relaxed_in": "r²SCAN+U (U = 1 eV on Cr)", "starting_structure": "a calculated one from the Alexandria database"}, "ground_state": {"method": "r²SCAN+U", "program": "dft", "energy_above_hull_meV_per_atom": 33}, "notes_on_the_results": {"notes": ["By their coarse meshes of k-points, the list's energies can be several meV off.", "The runs in the list of orders had another structure, spin state or filling of the orbitals than the ground state, so their energies don't measure the coupling of its spins.", "The crystal's relaxation began in space group C2/c with 16 atoms in the primitive cell, and didn't keep that symmetry.", "Spins are opposed in all of the Cr1–Cr2 pairs at 3.57 Å. The spins form alternating (0 1 −2) layers, 3.4 Å apart.", "This is the lowest state found from ten collinear starts. The list's distances and energies, per Cr, are from rougher runs with fewer k-points, on the structure to which parallel spins first relaxed. With the two compared states relaxed and with the full k-points, this state lies 4.4 meV per Cr below parallel spins. The list leaves out further states, from −2.7 up.", "Parallel spins gain 66 meV per Cr by a distortion that changes the crystal's symmetry, to which an opposed order led, and the comparison allows for that.", "The ground state's band edges weren't searched for again with spin–orbit coupling, so its gap with that may be too wide."]}}